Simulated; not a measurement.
{"formula": "Ce(SH)2Cl", "space_group": "P2_1/m", "property": "relaxed structure and formation energy", "method": {"name": "r²SCAN", "program": "dft", "known_error": "On compounds other than oxides and halides in our tests, it missed measured formation enthalpies by 0.06 eV per atom and volumes by 1.6% on average. Its competing phases and elements may have used any of our builds. Put on one zero, their energies agreed within 0.13 meV per atom in nine of ten, but about one magnetic run in fifty ended in another state."}, "notes": ["A learned potential took the relaxation's first steps, and DFT finished it. No distortion of lower symmetry was looked for, except any that an order of spins or orbitals brings, so the crystal may be unstable against one.", "The hull is built from a list of measured and predicted phases of these elements, in the same method. Most of those were relaxed by a learned potential and then loosely by DFT, which in a few left the potential's cell as it was.", "The formation energy leaves out zero-point energy, which matters with so much hydrogen.", "A label such as H1 counts that element's sites, in the structure's order.", "The formation energy is relative to fcc Ce, H₂ molecules, orthorhombic S₈ and Cl₂ molecules.", "Our list of phases has no other structure of this formula, so none was compared.", "r²SCAN leaves the 4f electron of trivalent Ce at the Fermi level, which can make an insulator a metal. A partly filled 4f shell has several states in r²SCAN, and a calculation can end in one that is up to 0.1 eV per atom above the lowest.", "Its gap is called direct or indirect in the zone of the magnetic cell, which is twice as large as the crystal's primitive cell and folds its bands.", "r²SCAN can choose the wrong magnetic order, or give one to a crystal that really has none.", "The moment on Ce is the spin alone, without the orbital moment, which opposes the spin and is usually larger."], "caution": "Some of these results are doubtful; see the notes after them.", "values": {"formation_energy_eV_per_atom": -1.371, "energy_above_hull_meV_per_atom": 0, "cohesive_energy_eV_per_atom": 4.01, "band_gap_eV": 1.01, "gap_is_direct": true, "least_direct_gap_eV": 1.01, "density_g_per_cm3": 3.48, "volume_Å3_per_atom": 19.24, "magnetic_order": "antiferromagnetic", "kind_of_order_is_decided_in_this_method": false, "net_moment_μB_per_formula_unit": 0.0, "dimensions_of_bonding": 3, "is_polar": false, "nearest_neighbours_Å": {"H–S": 1.34, "Ce–Cl": 2.97}, "neighbours": {"Ce": "3 Cl (2 at 2.97 and 1 at 2.99 Å) and 6 S at 2.99 to 3.07 Å [CeCl₃S₆ tricapped trigonal prism]", "H1": "1 S at 1.34 Å", "H2": "1 S at 1.34 Å", "S1": "1 H at 1.34 Å and 3 Ce (2 at 3.00 and 1 at 3.04 Å)", "S2": "1 H at 1.34 Å and 3 Ce (2 at 2.99 and 1 at 3.07 Å)", "Cl": "3 Ce (2 at 2.97 and 1 at 2.99 Å)"}, "lowest_mixture_of_other_formulas": [{"formula": "H2S", "space_group": "Pbcm", "share_of_atoms": 0.5, "formation_energy_eV_per_atom": -0.171, "structure_is_from": "the Materials Project"}, {"formula": "CeSCl", "space_group": "P2_1/c", "share_of_atoms": 0.5, "formation_energy_eV_per_atom": -2.557, "structure_is_by_analogy": true}], "energy_above_that_mixture_meV_per_atom": -7}, "structure": {"cell": {"a": 7.761, "b": 4.376, "c": 7.754, "beta": 118.73}, "sites": [["Ce", "2e", 0.1638, 0.25, 0.3365], ["H", "2e", 0.2655, 0.25, 0.8996], ["H", "2e", 0.6048, 0.25, 0.8646], ["S", "2e", 0.1022, 0.25, 0.918], ["S", "2e", 0.5843, 0.25, 0.6827], ["Cl", "2e", 0.8077, 0.25, 0.3913]], "relaxed_in": "r²SCAN", "before_relaxation": {"source": "a calculated one, made by putting other elements into a structure from the Materials Project or the Crystallography Open Database and relaxing it with the learned potential PET-OMat", "space_group": "P2_1/m", "cell": {"a": 7.757, "b": 4.43, "c": 7.766, "beta": 118.82}, "sites": [["Ce", "2e", 0.1624, 0.25, 0.3363], ["H", "2e", 0.2679, 0.25, 0.9036], ["H", "2e", 0.6018, 0.25, 0.8629], ["S", "2e", 0.101, 0.25, 0.9176], ["S", "2e", 0.5867, 0.25, 0.6823], ["Cl", "2e", 0.8082, 0.25, 0.3917]]}}, "notes_on_the_results": {"notes": ["Through its 6 S and 3 Cl, Ce shares faces with 2 Ce, and edges with 6 Ce.", "The magnetic order is undecided, since the states that were compared may fill their orbitals differently.", "In its magnetic order, a distortion shifts atoms by up to 0.01 Å, which is averaged out in the structure that is given.", "Beside the open 4f shell of trivalent Ce, the gap in r²SCAN usually opens at the 4f levels, and one of this size was typically a third of HSE06's in our tests."]}, "run_times": {"relaxation_and_ground_state": ["The learned potential PET-MAD, first guess at the structure, which DFT may not use (12 atoms): 14 s on 4 vCPUs (Intel Xeon).", "r²SCAN single point, 11 runs (spin-polarised): from 17 s (12 atoms, 48 k-points, light settings) to 1.9 min (12 atoms, 48 k-points) on 4 vCPUs, summing to 7.8 min.", "r²SCAN single point, 3 runs (spin-polarised): from 14 s (24 atoms, 24 k-points, light settings) to 64 s (12 atoms, 180 k-points) on 16 vCPUs (Intel Xeon), summing to 1.9 min.", "r²SCAN relaxation (12 atoms, 105 k-points, spin-polarised, 8 steps): 5.0 min on 4 vCPUs (Intel Xeon 6975P-C).", "r²SCAN single point (12 atoms, 48 k-points, light settings): 10 s on 4 vCPUs (Intel Xeon Platinum 8175M).", "r²SCAN single point (24 atoms, 32 k-points, spin-polarised, light settings): 8 s on 16 vCPUs (Intel Xeon 6975P-C).", "r²SCAN single point (24 atoms, 120 k-points, spin-polarised): 4 s on one H100 GPU.", "r²SCAN relaxation (24 atoms, 3×3×3 k-mesh, spin-polarised, 5 steps): 5 s on one H100 GPU.", "r²SCAN single point with band energies, 2 runs (24 atoms, 120 k-points, spin-polarised): 46 s (bands at 84 k-points) and 73 s (bands at 106 k-points) on 16 vCPUs.", "Together these used 2.0 vCPU-hours and 9 s of an H100."]}}